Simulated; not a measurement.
{"formula": "SrZnAsF", "space_group": "P4/nmm", "property": "point defect", "of": {"defect": "Sr on Zn's site"}, "method": {"name": "HSE06 supercell at one k-point, with the atoms held where r²SCAN left them after a search in PBEsol, and corrected for its size", "program": "VASP 6.6.1, with our DFT code for the band gap and the permittivities, and pydefect 0.10.1 for the correction", "known_error": "This sort of defect wasn't checked systematically, but donors' levels deeper than 0.1 eV were 0.3 eV from measured ones on average, and anion vacancies' 0.5 eV."}, "notes": ["Charges from +2 to −2 were calculated, in a supercell of 64 atoms whose images lie 11.6 Å apart. There, at one mean-value k-point, away from Γ, VASP relaxed 13 defect structures with PBEsol, and then, with r²SCAN, the best at each charge that the defect held. A relaxation stops, often at its first step in the second functional, once it is predicted to gain under 4 meV more in the first or 8 meV in the second, and that gain is counted. One that runs out of steps may have up to 50 meV left. The size correction (after Kumagai and Oba) uses a static permittivity of 13.1 to 17.0 by axis.", "VASP then ran HSE06 on one of the defect's structures and on the perfect cell, with the atoms held. Those are the states that were stable in r²SCAN or might become so, and the hybrid hasn't tested any other charge. The valence-band top is the perfect cell's highest level, moved by r²SCAN's step from its k-point to the true top, and the gap of 1.5 eV is HSE06's by our DFT code.", "An electron that might trap itself beside it wasn't sought. Only the nearest neighbours are listed, so longer bonds may be left out."], "structure": {"origin_choice": 2, "cell": {"a": 4.099, "c": 9.124}, "sites": [["Sr", "2c", 0.25, 0.25, 0.3468], ["Zn", "2a", 0.75, 0.25, 0], ["As", "2c", 0.25, 0.25, 0.8318], ["F", "2b", 0.75, 0.25, 0.5]], "relaxed_in": "r²SCAN", "starting_structure": "a calculated one from the Materials Project"}, "values": {"host_band_gap_eV": 1.5, "stable_charges": [0], "transition_levels": []}, "ground_state": {"method": "r²SCAN", "program": "our DFT code", "energy_above_hull_meV_per_atom": 0, "magnetic_order": "none"}, "notes_on_the_results": {"notes": ["The defect is neutral at every Fermi level, with no level found in the gap. No positive state was found to be stable in the gap. No negative state was found to be stable in the gap.", "Counting from the valence-band top, the study from r²SCAN's energies, in the same gap, has no level in the gap.", "At a charge of 0, it has 4 As at 2.79 to 2.83 Å and 4 Zn at 3.03 Å, where Zn had 4 As at 2.56 Å and 4 Zn at 2.90 Å.", "The remaining notes are on the crystal's structure and ground state.", "At its size, the gap in r²SCAN is typically 20 to 40% too narrow, by our tests, and can be under half the real one."]}, "run_times": {"this_property": ["Our DFT code, r²SCAN single point (8 atoms, 64 k-points): 6 s on 4 vCPUs (AMD EPYC).", "Our DFT code, HSE06 single point (8 atoms, 147 k-points): 24 s on 16 vCPUs (AMD EPYC).", "Our DFT code, r²SCAN single point with band energies (8 atoms, 128 k-points, bands at 4 k-points): 12 s on 4 vCPUs (Intel Xeon).", "Our DFT code, r²SCAN DFPT Γ-point phonons, permittivity and Born charges with their ground state (8 atoms, 144 k-points, 1,152-point k-mesh for the density and further k-points of its own for the field's response): 74 s on 16 vCPUs (AMD EPYC).", "pydefect, finite-size charge corrections, 11 runs: 2 s each on 4 vCPUs (Intel Xeon), summing to 22 s.", "Its runs, timed or not, include those on the perfect crystal, and the semilocal search for the defect's structures."]}}